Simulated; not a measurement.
{"step": "MoCl4* + Al* → MoCl3* + AlCl*", "covered_by": "Al*, 16 in the cell, or 14.3 a nm²", "face": "Mo(110)", "about": "Part of a network of reactions for the thermal atomic layer deposition of Mo on itself. The slab was cut from the crystal at rev-vdW-DF2's lattice (a = 3.149 Å), and is 6.7 Å thick, with its lowest 50% of atoms held. In rev-vdW-DF2's tests of this slab with Cl, CO and an adatom, a finer k-mesh than the energies' moved an energy of adsorption by up to 0.03 eV (1.5%), a wider cell (where the site was the same) by 0.02 eV (0.8%), and more held layers by 0.02 eV (0.9%), where the percentages are of those energies' mean size. ", "method": "Plane-wave PAW DFT in our DFT code. rev-vdW-DF2 made the structures and vibrations, from starts that learned potentials proposed, and r²SCAN+rVV10, optB88-vdW and RPBE are single points on those structures. optB88-vdW is close kin to rev-vdW-DF2, so their agreement shows little. RPBE has no dispersion, so it binds large fragments too weakly, to the slab and to each other. A star marks what is adsorbed. Energies are electronic, with no zero-point energy unless they say so. PET-MAD ran with D3 dispersion. The slab is Mo64, with its lowest 32 atoms held, in a cell of 1.12 nm² by 25 Å, with a dipole correction. Its k-mesh is 2×2 shifted for structures and 3×3 for energies, which are extrapolated from a Gaussian smearing of 0.2 eV. Each energy had a search for lower electronic states. rev-vdW-DF2's also tested for a magnet, and the other methods have spin only where it found one. In a bond or a structure the slab's atoms are marked (s) and the layer's (l), and z is from the slab's highest atom under the layer alone. Atoms count as bonded within 1.22 times the sum of their covalent radii plus 0.1 Å, and hollows of different stacking aren't told apart. Wavenumbers are with the slab held still, so by the reduced mass the stretch of a bond to one of its atoms is too low, by up to about half where that atom is much the lighter. The layer is held still too, so the stretch of a heavy atom's bond to one of its light atoms can be several times too low. The layer serves as the surface. Its atoms stay near their places in the lowest arrangement found in which all touch the slab, and none of the slab's moves by over about 1.8 Å. Each energy is taken against that layer alone. Whatever the equation names is added to the whole layer. Whether such a layer would form, or last at a process's temperature, isn't tested here. Each reactant and product is at its lowest found, in a cell of its own with the whole layer.", "the_layer_alone_in_rev-vdW-DF2": {"copies_by_their_bonds": {"Al to 3 Mo": 16}, "contacts_of_bonding_length_between_copies": {"Al–Al": 48}}, "search": "The learned potential PET-MAD began 18 scans and 40 guesses with the bonds half made, and refined the lowest. DFT tried 2 of its lowest paths, and a lower one may exist. Moves between sites are taken to be faster than the step.", "known_errors": ["Against 15 barriers of small molecules on Ru, Rh, Ir and NiAl, derived from measurements (three are those of functionals that match molecular beams, one of them RPBE), the mean absolute error was 0.41 eV (46% of the mean size) in rev-vdW-DF2, 0.50 (55%) in r²SCAN+rVV10, 0.35 (39%) in optB88-vdW and 0.16 (18%) in RPBE. On average rev-vdW-DF2 put the 7 from the gas 0.56 eV (77%) too low, the 5 splittings on the surface 0.29 eV (31%) too low and the 3 recombinations 0.28 eV (22%) too high. In rev-vdW-DF2, 29 differences between them of over 0.2 eV (0.87 on average) were 58% off, and 86% had the right sign. So rev-vdW-DF2 missed our pass mark (0.2 eV and 25%, with differences under 50% off and 85% right in sign). RPBE met it. Trends between faces are barely tested. No measured case had a halogen, a precursor or a large ligand, or was on Mo or a silicide.", "In all 26 whole reactions that were checked against tabulated enthalpies (of metal halides, carbonyls and RuO₄), all four methods put the way from the gaseous precursor to the film too far uphill, by a mean 1.6 to 1.9 eV a molecule (47% to 57% of the mean size). Their spread doesn't show this error, and how it's shared among the steps is unknown.", "That check is of clean faces. Among spectators only two values were checked, water's binding among O on Ru and CO's barrier to burning among O on Rh (with 0.44 of a layer, against the measured 0.5), and the mean absolute error was 0.18 eV (20% of the mean size) in rev-vdW-DF2, 0.33 (37%) in r²SCAN+rVV10, 0.18 (21%) in optB88-vdW and 0.27 (30%) in RPBE. These are too few for a pass.", "A lower arrangement may exist. A fragment that is no step's reactant has seldom had such a start.", "Of 161 random states and tops on covered faces, a search twice as long from another seed found one lower by over 0.1 eV for 29 (18%), by 1.12 eV at most, and only a higher one for 25. It found one for 1 of the 2 that had none.", "In 14 random cases with no spin in the narrower cells, VASP's r²SCAN+rVV10 gave the saddles' heights over their two ends within 0.008 eV of this program's on average (1.0% of their mean size), and 0.04 eV at worst."], "outcome": "The top is a saddle that was converged on DFT's forces, with a negative curvature along its mode. DFT relaxations from its two sides gave the structures before and after it. Those could stop at 0.05 eV/Å, so either may be a shelf and no true minimum.", "top_above_the_reactants_eV": {"covered": {"rev-vdW-DF2": 0.69, "r²SCAN+rVV10": 0.78, "optB88-vdW": 0.62, "RPBE": 0.5, "range": "0.28 eV, 43% of their mean size (0.16 eV without RPBE)"}, "clean": {"rev-vdW-DF2": 0.56, "r²SCAN+rVV10": 0.68, "optB88-vdW": 0.55, "RPBE": 0.61}}, "rise_of_the_top_from_the_clean_face_eV": {"rev-vdW-DF2": 2.8, "r²SCAN+rVV10": 2.65, "optB88-vdW": 2.7, "RPBE": 1.93, "range": "0.87 eV, 35% of their mean size (0.15 eV without RPBE)", "signs": "agree"}, "rates": {"about": "By transition-state theory, at kT/h over the highest in free energy of the top and the two sides, with no tunnelling, diffusion or count of equivalent paths. Where two fragments meet, a constant is per site, and is to be multiplied by both coverages. The adsorbate's atoms vibrate harmonically on a rigid slab, with imaginary modes and those under 50 cm⁻¹ raised to that, which understates the entropy of what is loosely bound. They leave out the layer's own vibrations and the entropy of its arrangements. The products apart have no energy here, so no rise to them is counted.", "°C": [200, 300, 400], "forward": {"rev-vdW-DF2_zero_point_change_to_the_top_eV": -0.02, "rev-vdW-DF2_prefactor_over_the_top_at_300_°C_per_s": "1.1e+13", "log10_rate_constant_per_s": {"rev-vdW-DF2": [5.8, 7.1, 8.0], "r²SCAN+rVV10": [4.9, 6.4, 7.4], "optB88-vdW": [6.6, 7.7, 8.5], "RPBE": [7.8, 8.8, 9.4], "range": [2.9, 2.4, 2.0], "range_without_RPBE": [1.7, 1.3, 1.1]}}}, "in_rev-vdW-DF2": {"apart": {"MoCl4*": "Mo to 4 Al; Cl to 1 Al (×4)", "Al*": "Al to 4 Al"}, "along_the_path": {"before": {"eV_against_the_top_on_the_structures_mesh": -0.39, "parting_Mo1–Cl4_Å": 2.42, "forming_Cl4–Al6_Å": 3.7, "bonded": "Mo to 4 Al; Cl to 1 Al (×4); Al to 4 Al"}, "top": {"eV_against_the_top_on_the_structures_mesh": 0.0, "parting_Mo1–Cl4_Å": 3.23, "forming_Cl4–Al6_Å": 2.23, "bonded": "Mo to 4 Al; Cl to 1 Al (×3); Al to 4 Al"}, "after": {"eV_against_the_top_on_the_structures_mesh": -0.82, "parting_Mo1–Cl4_Å": 5.67, "forming_Cl4–Al6_Å": 2.11, "bonded": "Mo to 4 Al; Cl to 1 Al (×2); Al to 4 Al"}}, "at_the_top": {"bonds_to_the_slab_Å": {"Mo1–Al(l)": [2.62, 2.67, 2.68, 3.32], "Cl2–Al(l)": [2.34], "Cl3–Al(l)": [2.79], "Cl5–Al(l)": [2.4], "Al6–Al(l)": [2.52, 2.65, 2.73, 2.89]}, "own_bonds_Å": {"Mo1–Cl2": 2.51, "Mo1–Cl3": 2.35, "Mo1–Cl5": 2.45, "Cl4–Al6": 2.23}, "bader_charge_e": "not given, as its basins were doubtful", "work_function_eV": {"the_layer_alone": 4.59, "with_it": 4.94}, "moment_of_the_cell_μB": 1.0, "wavenumbers_cm-1": "94i 35 53 54 67 86 104 117 122 143 166 171 186 245 246 275 307 386", "structure_Å": "Mo1 0.00 0.00 4.24; Cl2 2.15 -1.25 4.61; Cl3 -1.06 -1.99 4.93; Cl4 1.00 2.74 5.62; Cl5 -2.07 1.28 4.53; Al6 1.24 4.35 4.09; Al(l) 1.21 0.89 2.11; Al(l) 2.10 -1.70 2.32; Al(l) -1.49 0.94 2.23; Al(l) -0.63 -1.60 2.20; Al(l) 2.86 3.48 2.18; Al(l) 0.11 3.35 2.06; Al(l) 2.26 6.14 2.30; Al(l) -0.48 5.92 2.38"}}, "notes": ["The equation's Al* is a further atom on the whole layer, which is often bound more weakly than the layer's own, and its coverage isn't the layer's. Handing the same piece to the layer's own atoms is another step, the plain splitting."], "doubts": ["Some of these results are doubtful; see the notes after them."], "notes_on_the_results": {"doubts": ["On PET-MAD 29 of 112 starts of MoCl4* broke up, so it may split as it lands. Its state is only the lowest that stayed whole.", "In rev-vdW-DF2 4 of 5 starts of MoCl4* on the clean face didn't stay as they were. The lowest of those became MoCl2* + 2 Cl*, 0.98 eV below the given state, which may be short-lived.", "On PET-MAD 63 of 64 starts of MoCl4* on the clean face broke up, so it may split as it lands. Its state is only the lowest that stayed whole.", "On the clean face, past the top the new bond has formed, but the products are still joined. DFT didn't follow the rest of the way, so the barrier may be too low."]}, "run_times": ["a search for a fragment's layers with the learned potential PET-MAD (82 atoms): 610 s on 16 vCPUs (AMD EPYC).", "anneals by molecular dynamics, and relaxations with a learned potential, and not DFT (80 atoms): 119 s on one shared H100.", "relaxations with a learned potential, and not DFT (80 atoms): 1 s on one shared H100.", "rev-vdW-DF2 relaxation of a slab in our DFT code, 3 runs (80 atoms): 33 to 68 s each on 16 vCPUs (AMD EPYC).", "rev-vdW-DF2 single point on a slab in our DFT code, with a search for lower electronic states, 4 runs (80 to 86 atoms): 21 to 824 s each on 16 vCPUs (AMD EPYC, Intel Xeon).", "a search for a fragment's poses with the learned potential PET-MAD (85 atoms): 945 s on 16 vCPUs (Intel Xeon).", "a search for a step's saddles with the learned potential PET-MAD (86 atoms): 1,211 s on 16 vCPUs (Intel Xeon).", "rev-vdW-DF2 search for a saddle and its ends in our DFT code, with the learned potential PET-MAD choosing the steps (86 atoms): 2,491 s on 16 vCPUs (AMD EPYC).", "r²SCAN+rVV10 single point on a slab in our DFT code, with a search for lower electronic states, 2 runs (80 to 86 atoms): 193 to 519 s each on 16 vCPUs (AMD EPYC).", "optB88-vdW single point on a slab in our DFT code, with a search for lower electronic states, 2 runs (80 to 86 atoms): 53 to 395 s each on 16 vCPUs (AMD EPYC).", "RPBE single point on a slab in our DFT code, with a search for lower electronic states, 2 runs (80 to 86 atoms): 50 to 444 s each on 16 vCPUs (AMD EPYC, Intel Xeon).", "rev-vdW-DF2 force constants of an adsorbate by finite differences in our DFT code (86 atoms): 1,559 s on 16 vCPUs (Intel Xeon)."]}